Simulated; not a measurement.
{"material": "Cmcm NiB(010) on Fm-3m Ag(100)", "family": "joints between two conductors", "design": {"substrate": "Ag", "film": "NiB", "fit": 1}, "method": "One abrupt interface between two stoichiometric slabs in vacuum, at 0 K, with the film strained to the substrate. Indices are on the axes of each space group's standard setting. Each crystal was relaxed beforehand in r²SCAN+rVV10 in VASP. The learned potential PET-MAD ranked its faces and endings, and with D3 chose the arrangement, and but for magnetic metals and some other magnets set the film's thinning and inner displacements and each slab's far face, which DFT holds as they are. r²SCAN+rVV10 in our DFT code (PAW, 480 eV, dipole correction) relaxed up to 6 Å on each side of the interface, and the same atoms of each slab alone, for up to three pairs of endings. The values are those of the pair with the highest work of separation less the cost of its two cuts, which is the potential's less what the bare slabs gain in DFT.", "check_against_measurements": {"summary": "The works were compared with published values for 30 pairs. The 6 pairs of solid elements, whose values rest on estimated surface energies, were 0.27 J/m² off (root mean square), but the 24 of a metal on a carbide, nitride or boride, mostly measured as liquid drops and then raised by 28% (the median by which the solid metals' calculated surface energies exceed their liquids' measured surface tensions), were 1.3 J/m² too high on average, and their differences hardly beat predicting none (1.15 against 1.26 J/m²). The work functions of 41 faces, nearly all of elements, were 0.31 eV off, and 0.11 eV too low on average. Works between other compounds, and the distance, are unchecked. About a fifth of the library was added after this comparison: most of its magnets, ordered alloys and semimetals, every crystal of over 24 atoms, and those with Pr, Nd or a noble gas.", "properties": {"work of separation": {"bar": "missed, with an error in a change of 1.18 J/m², against a bar of 0.45 and 1.44 for predicting no change", "least_change_taken_as_resolved": "1.45 J/m²"}, "contact potential": {"bar": "missed, with an error in a change of 0.41 eV, against a bar of 0.30 and 0.82 for predicting no change", "least_change_taken_as_resolved": "0.45 eV"}}}, "warnings": ["Nothing tests how far the two crystals would react in time, or whether this interface could be grown. Other faces, endings or oxygen contents can give very different values."], "substrate": {"formula": "Ag", "space_group": "Fm-3m", "lattice_lengths_A": [4.083, 4.083, 4.083], "face": "(100)", "cells_in_the_ending": 1, "outer_planes_before_relaxing": "Ag, Ag at 2.0 Å", "bare_work_function_eV": 4.32}, "film": {"formula": "NiB", "space_group": "Cmcm", "lattice_lengths_A": [2.908, 7.304, 2.959], "face": "(010)", "cells_in_the_ending": 1, "outer_planes_before_relaxing": "Ni, B at 0.6 Å, B at 1.6 Å, Ni at 2.1 Å", "on_the_relaxed_bare_face": "each element's outermost atom lies at a depth of 0.0 Å for Ni and 0.4 Å for B", "note": "The lattice lengths are the unstrained crystal's, and the bare levels the strained film's.", "bare_work_function_eV": 5.16}, "fit": "1 cell of NiB(010) on 1 of Ag(100), with [001] along [011], in 8.3 Å² and 18 atoms; the film is strained by −0.7% and −2.4% in the plane and +1.4% along its normal", "values": {"work_of_separation_J_per_m2": 2.9, "shortest_distance_across_A": 2.41, "contact_potential_eV": 0.85}, "standard_errors": {}, "definitions": {"work_of_separation_J_per_m2": "The energy to part the interface into two relaxed slabs, with the film still strained.", "shortest_distance_across_A": "The shortest distance between an atom of the substrate and one of the film.", "contact_potential_eV": "The film's work function less the substrate's, on the bare faces that join."}, "search": ["the learned potential PET-MAD, with D3's dispersion, relaxed 32 placings, and has a work of separation of 3.08 J/m² for this one", "NiB ends, before relaxing and in one cell of its face, in Ni, B at 0.6 Å, B at 1.6 Å, Ni at 2.1 Å"], "other_endings": [], "bonding": "shortest distance across 2.41 Å (B–Ag, the film's atom first); contacts within 1.17 times their covalent radii and 0.7 Å of both atoms' shortest: B–Ag 12.0 per nm² at 2.41 Å, Ni–Ag 48.0 per nm² at 2.78–2.79 Å", "structure": {"cell_A": [[2.887, 0.0, 0.0], [0.0, 2.887, 0.0], [0.0, 0.0, 34.56]], "symbols": "Ag Ag Ag Ag Ag Ag Ni B B Ni Ni B B Ni Ni B B Ni", "substrate_atoms": 6, "positions_from_the_learned_potential_A": [[1.44, 1.45, 6.6], [2.89, 2.89, 8.61], [1.44, 1.45, 10.66], [0.0, 0.0, 12.69], [1.44, 1.44, 14.71], [0.0, 0.0, 16.72], [0.01, 1.45, 27.96], [1.45, 0.0, 27.53], [0.0, 0.0, 26.48], [1.45, 1.45, 25.87], [0.0, 0.0, 24.37], [1.45, 1.44, 23.8], [0.01, 1.45, 22.79], [1.45, 0.0, 22.22], [0.01, 1.45, 20.71], [1.45, 0.0, 20.12], [0.0, 0.0, 19.1], [1.45, 1.45, 18.6]], "relaxed_positions_A": [[1.44, 1.45, 6.6], [2.89, 2.89, 8.61], [1.44, 1.45, 10.66], [0.0, 0.0, 12.7], [1.45, 1.45, 14.72], [0.0, 0.0, 16.74], [0.0, 1.45, 28.03], [1.45, 0.0, 27.61], [0.0, 0.01, 26.56], [1.45, 1.45, 25.95], [0.0, 0.0, 24.45], [1.45, 1.45, 23.88], [0.0, 1.45, 22.85], [1.45, 0.0, 22.28], [0.0, 1.45, 20.78], [1.45, 0.0, 20.16], [0.0, 0.0, 19.16], [1.45, 1.45, 18.63]], "largest_force_eV_per_A": 0.007}, "run_times": ["structure search with the learned potential PET-MAD and D3 (18 atoms): 81 s on 16 vCPUs (Intel Xeon).", "r²SCAN+rVV10 relaxation of a slab in our DFT code, 3 runs (6 to 18 atoms): 16 to 24 s each on 16 vCPUs (AMD EPYC).", "r²SCAN+rVV10 single point of a slab in our DFT code, 3 runs (6 to 18 atoms): 5 to 17 s each on 16 vCPUs (AMD EPYC)."]}